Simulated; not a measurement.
{"formula": "Rb2BaPuF8", "space_group": "I-4m2", "property": "relaxed structure and formation energy", "method": {"name": "r²SCAN", "program": "dft", "known_error": "On compounds of Pa to Cm in our tests, with or without rVV10, it missed over 50 measured formation enthalpies by 0.07 to 0.08 eV per atom and 147 volumes by 2.2% on average."}, "notes": ["A learned potential took the relaxation's first steps, and DFT finished it. No distortion of lower symmetry was looked for, except any that an order of spins or orbitals brings, so the crystal may be unstable against one.", "The values with spin–orbit coupling rest on a further run, with no atom moved and the spins started along c. All the others leave it out. With Pa to Cm we haven't tested the coupling's effect on the formation energy against measurement, and it can differ much between functionals and between programs.", "The hull is built from a list of measured and predicted phases of these elements, in the same method. Most of those were relaxed by a learned potential and then loosely by DFT, which in a few left the potential's cell as it was.", "In our tests the cohesive energies of Th to Cm missed by up to 1 eV per atom.", "The density takes Pu's mass number as 244.", "A label such as Rb1 counts that element's sites, in the structure's order.", "The formation energy is relative to bcc Rb, bcc Ba, distorted δ-Pu (not its usual form, antiferromagnetic in r²SCAN, unlike the real metal) and F₂ molecules.", "Our list of phases has no other structure of this formula, so none was compared.", "A partly filled 5f shell has several states in r²SCAN, and a calculation can end in one that is up to 0.1 eV per atom above the lowest, with another gap and another ranking of the magnetic orders.", "The moments on plutonium are the spins alone, without the orbital moment, which opposes the spin and is usually as large or larger. The real moments on plutonium, and their order, may be quite different, or they may vanish.", "Plutonium has no stable isotope, so this crystal is radioactive.", "r²SCAN can choose the wrong magnetic order, or give one to a crystal that really has none."], "caution": "Some of these results are doubtful; see the notes after them.", "values": {"formation_energy_eV_per_atom": -3.723, "energy_above_hull_meV_per_atom": 1, "cohesive_energy_eV_per_atom": 4.87, "band_gap_eV": 1.81, "gap_is_direct": false, "least_direct_gap_eV": 1.83, "density_g_per_cm3": 5.22, "volume_Å3_per_atom": 18.66, "magnetic_order": "ferromagnetic", "kind_of_order_is_decided_in_this_method": false, "net_moment_μB_per_formula_unit": 4.0, "formation_energy_with_spin_orbit_eV_per_atom": -3.734, "band_gap_with_spin_orbit_eV": 1.72, "dimensions_of_bonding": 3, "is_polar": false, "nearest_neighbours_Å": {"Pu–F": 2.28, "Ba–F": 2.69, "Rb–F": 2.77}, "neighbours": {"Rb1": "8 F at 2.77 Å [distorted RbF₈ cube]", "Rb2": "8 F at 2.84 Å [distorted RbF₈ cube]", "Ba": "8 F at 2.69 Å [distorted BaF₈ cube]", "Pu": "8 F at 2.28 Å [PuF₈ cube]", "F": "1 Pu at 2.28 Å, 1 Ba at 2.69 Å and 2 Rb at 2.77 and 2.84 Å"}, "lowest_mixture_of_other_formulas": [{"formula": "Rb2PuF6", "space_group": "Cmcm", "share_of_atoms": 0.75, "formation_energy_eV_per_atom": -3.571, "structure_is_by_analogy": true}, {"formula": "BaF2", "space_group": "Fm-3m", "share_of_atoms": 0.25, "formation_energy_eV_per_atom": -4.183, "structure_is_from": "the Materials Project"}], "energy_above_that_mixture_meV_per_atom": 1}, "structure": {"cell": {"a": 6.17, "c": 11.765}, "sites": [["Rb", "2a", 0, 0, 0], ["Rb", "2c", 0, 0.5, 0.25], ["Ba", "2b", 0, 0, 0.5], ["Pu", "2d", 0, 0.5, 0.75], ["F", "16j", 0.2061, 0.2816, 0.6367]], "relaxed_in": "r²SCAN", "before_relaxation": {"source": "a calculated one from the Alexandria database", "space_group": "I-4m2", "cell": {"a": 6.251, "c": 11.863}, "sites": [["Rb", "2a", 0, 0, 0], ["Rb", "2c", 0, 0.5, 0.25], ["Ba", "2b", 0, 0, 0.5], ["Pu", "2d", 0, 0.5, 0.75], ["F", "16j", 0.2051, 0.2823, 0.6371]]}}, "notes_on_the_results": {"notes": ["Through its 8 F, Ba shares edges with 4 Pu. Through its 8 F, Pu shares edges with 4 Ba. That count leaves out Rb.", "The magnetic order is undecided, since the lowest states are too close to rank with confidence.", "A distortion to a lower symmetry strains the crystal by up to 0.4% and shifts atoms by up to 0.02 Å, which is averaged out in the structure that is given.", "The band gap is indirect, from Γ to the zone-boundary point k = (0.5, 0, 0.5). Both edges of the gap belong to the majority spin. The least direct gap within one spin lies at a point near k = (0.18, 0.18, 0). r²SCAN puts the filled 5f levels of plutonium too high and the empty ones too low, so the real gap may be much wider than r²SCAN's, as it was by 1.5 to 2 eV in our tests of three dioxides. Here k is in the reciprocal axes of the conventional cell."]}, "run_times": {"relaxation_and_ground_state": ["The learned potential PET-OMat, first guess at the structure, which DFT may not use (12 atoms): 8 s on 4 vCPUs (AMD EPYC).", "r²SCAN single point, 8 runs (spin-polarised): from 32 s (12 atoms, 64 k-points, light settings) to 3.4 min (24 atoms, 32 k-points, light settings) on 4 vCPUs (Intel Xeon), summing to 11 min.", "r²SCAN single point, 4 runs (spin-polarised): from 21 s (24 atoms, 32 k-points, light settings) to 3.0 min (24 atoms, 108 k-points) on 16 vCPUs (Intel Xeon), summing to 5.2 min.", "r²SCAN relaxation (12 atoms, 36 k-points, spin-polarised, 5 steps): 2.5 min on 4 vCPUs (Intel Xeon).", "r²SCAN relaxation (24 atoms, 36 k-points, spin-polarised, 5 steps): 3.0 min on 16 vCPUs (Intel Xeon).", "r²SCAN single point with band energies, 2 runs (12 atoms, 6×6×6 k-mesh, spin-polarised): 49 s (bands at 26 k-points) and 82 s (bands at 72 k-points) on 16 vCPUs (Intel Xeon).", "r²SCAN single point with band energies (12 atoms, 32 k-points, bands at 13 k-points, spin-polarised): 62 s on 4 vCPUs (Intel Xeon).", "r²SCAN+SOC single point with band energies (12 atoms, 32 k-points, bands at 13 k-points): 65 s on 16 vCPUs (Intel Xeon).", "Together these used 4.0 vCPU-hours."]}}